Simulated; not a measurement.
{"formula": "MnNb2S6", "space_group": "C2/m", "property": "Bader charges", "method": {"name": "r²SCAN+rVV10, with Bader's analysis of the density", "program": "our DFT code", "known_error": "In our tests on over 100 crystals, our DFT code's and VASP's mean charges of an element differed by 0.01 e in the median, and by about 0.3 e at most, in perchlorates, where our DFT code's match a calculation with all the electrons."}, "notes": ["A Bader charge is not an oxidation state: in a salt it's usually smaller, and in an alloy it also counts how the atoms share the space.", "Our own script averages the atoms' charges, and gives any maximum of the density on a bond between two like atoms of a non-metal or metalloid to those atoms.", "The remaining notes are on the crystal's structure and ground state.", "r²SCAN+rVV10 can choose the wrong magnetic order, or give one to a crystal that really has none."], "caution": "The crystal's structure or ground state is in some doubt; see the notes after the results.", "values": {"mean_charges_e": {"Mn": 0.99, "Nb": 1.89, "S": -0.8}, "mean_basin_volumes_Å3": {"Mn": 12.3, "Nb": 11.9, "S": 23.2}}, "structure": {"cell": {"a": 12.068, "b": 3.291, "c": 9.931, "beta": 117.37}, "sites": [["Mn", "2a", 0, 0, 0], ["Nb", "4i", 0.3208, 0, 0.7106], ["S", "4i", 0.0063, 0, 0.2331], ["S", "4i", 0.2121, 0, 0.1227], ["S", "4i", 0.3367, 0, 0.458]], "relaxed_in": "r²SCAN+rVV10", "starting_structure": "a calculated one from the Alexandria database"}, "ground_state": {"method": "r²SCAN+rVV10", "program": "our DFT code", "energy_above_hull_meV_per_atom": 77, "magnetic_order": "antiferromagnetic"}, "notes_on_the_results": {"notes": ["The remaining notes are on the crystal's structure and ground state.", "Calculated moments can open a gap as narrow as this crystal's in one that is really a metal, as r²SCAN's do in TaSe₂, though a real gap may also be wider."]}, "run_times": {"this_property": ["Our DFT code, r²SCAN+rVV10 single point with Bader charges (18 atoms, 120 k-points, spin-polarised): 44 s on 16 vCPUs (AMD EPYC)."]}}